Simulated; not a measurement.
{"formula": "ZnCoF6", "space_group": "R-3", "property": "magnetic ordering temperature, exchange couplings and magnons", "method": {"name": "r²SCAN+U (U = 2.3 eV on Co) fit to collinear orders' energies, with a classical Monte Carlo", "program": "The DFT code and UppASD 6.0.2", "known_error": "On oxides and fluorides with a U it was mostly too low, and came within a quarter of the measured ordering temperature for 7 of 9 in our first test but only 1 of 11 in a second, where it gave 0.1 to 2 times the measured one, and it was far too high for a ferromagnetic iodide."}, "notes": ["The couplings are from the energies of collinear orders, with the relaxed crystal held. 20 runs were made, in cells of up to 32 atoms. The k-meshes have 25 to 60 points.", "The magnons are from linear spin-wave theory without anisotropy.", "The Curie–Weiss temperature is much rougher than an ordering temperature, and can have the wrong sign where couplings compete.", "A coupling's neighbours are the number of such pairs that an atom of its first site has, on average.", "With the same couplings, quantum spins S would have mean-field and Curie–Weiss temperatures (S + 1)/S times as large as these classical ones.", "With a U the couplings and magnons may still be too strong. Classical spins order too low, which can hide that in the temperature.", "The remaining notes are on the crystal's structure and ground state.", "In our tests on five chlorides and bromides, the gap in r²SCAN with a U was up to 1.5 eV too narrow. We have tested no fluoride, whose gap may be several eV too narrow.", "r²SCAN+U can choose the wrong magnetic order, or give one to a crystal that really has none."], "caution": "Some of these results are doubtful; see the notes after them.", "structure": {"cell": {"a": 4.887, "c": 13.047}, "sites": [["Zn", "3a", 0, 0, 0], ["Co", "3b", 0, 0, 0.5], ["F", "18f", 0.0201, 0.3097, 0.5787]], "relaxed_in": "r²SCAN+U (U = 2.3 eV on Co)", "starting_structure": "a calculated one from the Materials Project"}, "values": {"neel_temperature_K": 0.71, "mean_field_temperature_K": 1.5, "curie_weiss_temperature_K": -5.5, "model_keeps_the_order": true, "magnon_bandwidth_meV": 1.8, "fastest_magnon_speed_km_per_s": 1.2, "slowest_magnon_speed_km_per_s": 0.17, "mean_spins_with_what_they_induce_μB": {"Co": 1.0}, "chief_couplings": [{"pair": "Co–Co", "distance_Å": 4.89, "neighbours": 6, "spins": "parallel", "J_meV": -0.08}, {"pair": "Co–Co", "distance_Å": 5.18, "neighbours": 6, "spins": "opposed", "J_meV": -0.11}, {"pair": "Co–Co", "distance_Å": 7.12, "neighbours": 6, "spins": "opposed", "J_meV": -0.04}]}, "ground_state": {"method": "r²SCAN+U", "program": "dft", "energy_above_hull_meV_per_atom": 0, "magnetic_order": "antiferromagnetic"}, "notes_on_the_results": {"notes": ["They are fitted to E = −Σ J e·e over pairs of unit vectors, so a positive J favours parallel spins. There are 7 couplings, out to 9.1 Å, which take in those of longer bonds. Of the couplings, 4 are too small to tell from none, and taken as none. The fit misses the energies by 0.00 meV per spin, where those energies span 0.91 meV per spin.", "All of one atom's couplings add up to: Co +0.39 meV. In such a sum each counts as positive where it favours this order. In the model, parallel spins lie 0.90 meV per spin above this order, with the structure held.", "In the model this order is stable against every small turn, so no spiral, canting or other order lies lower.", "Couplings that oppose this order cancel 56% of those that favour it. The Monte Carlo's figure is sensitive to errors in that share."]}, "run_times": {"this_property": ["r²SCAN+U single point, 4 runs (spin-polarised): from 10 s (16 atoms, 50 k-points) to 24 s (32 atoms, 25 k-points) on 4 vCPUs (AMD EPYC), summing to 68 s.", "r²SCAN+U single point, 16 runs (spin-polarised): from 8 s (16 atoms, 60 k-points) to 24 s (32 atoms, 36 k-points) on 16 vCPUs (AMD EPYC), summing to 3.6 min.", "UppASD, classical Heisenberg Monte Carlo temperature scan with the model's ground state and spin waves (2 spins and 18 couplings per cell, supercells of some thousands of spins): 19 s on 16 vCPUs (Intel Xeon).", "Together these used 67 vCPU-minutes."]}}